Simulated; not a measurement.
{"series": "The ions of AuMeₙ(PMe3), in the gas", "what_changes": "the number of Me ligands, n", "about": "These values are gathered from the members' own records, and the series may have further members that aren't given here. A pair of members is compared in the methods that have both. The methods disagree on it if two put it in opposite orders, each by more than any stated margin, and it's otherwise too close to tell if one is within that margin. Signs are counted likewise. A percentage is null where the mean size is within the margin. Agreement between methods doesn't show that they're right.", "quantities": [{"quantity": "the vertical ionisation energy, in eV", "methods_and_checks": ["Single points in PySCF, in a triple-zeta basis with diffuse functions (quadruple zeta for CCSD(T)), on ωB97X-D3(BJ) structures, with a shared spin–orbit shift and, unless the value is vertical, zero-point energy. A member may never have been made. The check that follows covers only the members that are marked as within it. On 24 measured vertical ionisation energies of transition metals' compounds (d⁰ and d¹⁰ halides and oxides, metallocenes and two carbonyls), ωB97M-V is off by a mean of 0.22 eV (2.3%), which passes the limit of 5% that was set beforehand, as do its trends."], "members": [{"member": "Au(PMe3)", "ωB97M-V": 5.67, "PBE0-D3(BJ)": 5.76, "r²SCAN-D4": 5.91, "B2GP-PLYP-D3(BJ)": 5.77, "CCSD(T)": 5.83}, {"member": "AuMe(PMe3)", "ωB97M-V": 8.11, "PBE0-D3(BJ)": 8.06, "r²SCAN-D4": 8.04, "B2GP-PLYP-D3(BJ)": 8.21, "CCSD(T)": 8.29}, {"member": "AuMe2(PMe3)", "ωB97M-V": 6.27, "PBE0-D3(BJ)": 6.19, "r²SCAN-D4": 6.2, "B2GP-PLYP-D3(BJ)": 6.15}, {"member": "AuMe3(PMe3)", "ωB97M-V": 8.05, "PBE0-D3(BJ)": 7.82, "r²SCAN-D4": 7.72, "B2GP-PLYP-D3(BJ)": 7.92, "CCSD(T)": 8.0}], "agreement": {"margin": 0.05, "all methods": {"on_each_member's_sign": {"agree": 4, "disagree": 0}, "on_each_pair's_order": {"agree": 6, "disagree": 0}}, "PBE0-D3(BJ) against ωB97M-V": {"on_each_member's_sign": {"agree": 4, "disagree": 0}, "on_each_pair's_order": {"agree": 6, "disagree": 0}, "mean_difference": -0.0675, "mean_absolute_difference_as_percent_of_the_mean_size": 1.6, "mean_absolute_difference_in_changes_between_members_as_percent_of_their_mean_size": 10.9}, "r²SCAN-D4 against ωB97M-V": {"on_each_member's_sign": {"agree": 4, "disagree": 0}, "on_each_pair's_order": {"agree": 6, "disagree": 0}, "mean_difference": -0.0575, "mean_absolute_difference_as_percent_of_the_mean_size": 2.5, "mean_absolute_difference_in_changes_between_members_as_percent_of_their_mean_size": 18.8}, "B2GP-PLYP-D3(BJ) against ωB97M-V": {"on_each_member's_sign": {"agree": 4, "disagree": 0}, "on_each_pair's_order": {"agree": 6, "disagree": 0}, "mean_difference": -0.0125, "mean_absolute_difference_as_percent_of_the_mean_size": 1.6, "mean_absolute_difference_in_changes_between_members_as_percent_of_their_mean_size": 10.0}, "CCSD(T) against ωB97M-V": {"on_each_member's_sign": {"agree": 3, "disagree": 0}, "on_each_pair's_order": {"agree": 3, "disagree": 0}, "mean_difference": 0.0967, "mean_absolute_difference_as_percent_of_the_mean_size": 1.8, "mean_absolute_difference_in_changes_between_members_as_percent_of_their_mean_size": 9.4}}}, {"quantity": "the adiabatic ionisation energy, in eV", "methods_and_checks": ["Single points in PySCF, in a triple-zeta basis with diffuse functions (quadruple zeta for CCSD(T)), on ωB97X-D3(BJ) structures, with a shared spin–orbit shift and, unless the value is vertical, zero-point energy. A member may never have been made. Each ion has the lowest form that any start reached. Other isomers weren't searched for, and may lie lower. The check that follows covers only the members that are marked as within it. On 23 measured adiabatic ionisation energies of transition metals' compounds (small oxides, carbonyls, Cp compounds and three monofluorides), ωB97M-V is off by a mean of 0.22 eV (2.9%), which passes the limit of 5% that was set beforehand, as do its trends."], "members": [{"member": "Au(PMe3)", "ωB97M-V": 5.53, "PBE0-D3(BJ)": 5.57, "r²SCAN-D4": 5.67, "B2GP-PLYP-D3(BJ)": 5.55, "CCSD(T)": 5.63}, {"member": "AuMe(PMe3)", "ωB97M-V": 7.72, "PBE0-D3(BJ)": 7.64, "r²SCAN-D4": 7.58, "B2GP-PLYP-D3(BJ)": 7.73, "CCSD(T)": 7.81}, {"member": "AuMe2(PMe3)", "ωB97M-V": 5.83, "PBE0-D3(BJ)": 5.77, "r²SCAN-D4": 5.82, "B2GP-PLYP-D3(BJ)": 5.75}, {"member": "AuMe3(PMe3)", "ωB97M-V": 7.52, "PBE0-D3(BJ)": 7.32, "r²SCAN-D4": 7.2, "B2GP-PLYP-D3(BJ)": 7.43, "CCSD(T)": 7.53}], "agreement": {"margin": 0.05, "all methods": {"on_each_member's_sign": {"agree": 4, "disagree": 0}, "on_each_pair's_order": {"agree": 6, "disagree": 0}}, "PBE0-D3(BJ) against ωB97M-V": {"on_each_member's_sign": {"agree": 4, "disagree": 0}, "on_each_pair's_order": {"agree": 6, "disagree": 0}, "mean_difference": -0.075, "mean_absolute_difference_as_percent_of_the_mean_size": 1.4, "mean_absolute_difference_in_changes_between_members_as_percent_of_their_mean_size": 9.0}, "r²SCAN-D4 against ωB97M-V": {"on_each_member's_sign": {"agree": 4, "disagree": 0}, "on_each_pair's_order": {"agree": 6, "disagree": 0}, "mean_difference": -0.0825, "mean_absolute_difference_as_percent_of_the_mean_size": 2.3, "mean_absolute_difference_in_changes_between_members_as_percent_of_their_mean_size": 18.3}, "B2GP-PLYP-D3(BJ) against ωB97M-V": {"on_each_member's_sign": {"agree": 4, "disagree": 0}, "on_each_pair's_order": {"agree": 6, "disagree": 0}, "mean_difference": -0.035, "mean_absolute_difference_as_percent_of_the_mean_size": 0.8, "mean_absolute_difference_in_changes_between_members_as_percent_of_their_mean_size": 5.1}, "CCSD(T) against ωB97M-V": {"on_each_member's_sign": {"agree": 3, "disagree": 0}, "on_each_pair's_order": {"agree": 3, "disagree": 0}, "mean_difference": 0.0667, "mean_absolute_difference_as_percent_of_the_mean_size": 1.0, "mean_absolute_difference_in_changes_between_members_as_percent_of_their_mean_size": 4.1}}}, {"quantity": "the adiabatic electron affinity, in eV", "methods_and_checks": ["Single points in PySCF, in a triple-zeta basis with diffuse functions (quadruple zeta for CCSD(T)), on ωB97X-D3(BJ) structures, with a shared spin–orbit shift and, unless the value is vertical, zero-point energy. A member may never have been made. Each ion has the lowest form that any start reached. Other isomers weren't searched for, and may lie lower. The check that follows covers only the members that are marked as within it. On 36 measured adiabatic electron affinities of transition metals' compounds (mostly oxides and carbonyls, with only two halides), ωB97M-V is off by a mean of 0.20 eV (9.8%), which passes the limit of 12% that was set beforehand, as do its trends."], "members": [{"member": "Au(PMe3)", "note": "Au(PMe3)⁻ has 1 stretched or broken Au–P bond (4.49 Å). Without the long bond, its pieces are Au (Hirshfeld charge -0.79) and C3H9P (Hirshfeld charge -0.21). So this value isn't comparable with an intact ion's.", "ωB97M-V": 1.07, "PBE0-D3(BJ)": 1.07, "r²SCAN-D4": 1.03, "B2GP-PLYP-D3(BJ)": 1.15, "CCSD(T)": 1.34}, {"member": "AuMe(PMe3)", "note": "No form of AuMe(PMe3)⁻ was found that holds its electron and lies less than 1 eV above AuMe(PMe3), in ωB97X-D3(BJ) and without zero-point energy."}, {"member": "AuMe2(PMe3)", "note": "AuMe2(PMe3)⁻ has 1 stretched or broken Au–P bond (4.44 Å). Without the long bond, its pieces are C2H6Au (Hirshfeld charge -0.87) and C3H9P (Hirshfeld charge -0.13). So this value isn't comparable with an intact ion's.", "ωB97M-V": 2.03, "PBE0-D3(BJ)": 1.83, "r²SCAN-D4": 1.73, "B2GP-PLYP-D3(BJ)": 1.88}, {"member": "AuMe3(PMe3)", "note": "AuMe3(PMe3)⁻ has 1 stretched or broken Au–P bond (4.44 Å). Without the long bond, its pieces are C3H9Au (Hirshfeld charge -0.88) and C3H9P (Hirshfeld charge -0.11). So this value isn't comparable with an intact ion's. In ωB97M-V the anion lies above the neutral and a free electron, so it's at best metastable.", "ωB97M-V": -0.13, "PBE0-D3(BJ)": -0.24, "r²SCAN-D4": -0.17, "B2GP-PLYP-D3(BJ)": -0.3}], "agreement": {"margin": 0.05, "all methods": {"on_each_member's_sign": {"agree": 3, "disagree": 0}, "on_each_pair's_order": {"agree": 3, "disagree": 0}}, "PBE0-D3(BJ) against ωB97M-V": {"on_each_member's_sign": {"agree": 3, "disagree": 0}, "on_each_pair's_order": {"agree": 3, "disagree": 0}, "mean_difference": -0.103, "mean_absolute_difference_as_percent_of_the_mean_size": 9.6, "mean_absolute_difference_in_changes_between_members_as_percent_of_their_mean_size": 9.3}, "r²SCAN-D4 against ωB97M-V": {"on_each_member's_sign": {"agree": 3, "disagree": 0}, "on_each_pair's_order": {"agree": 3, "disagree": 0}, "mean_difference": -0.127, "mean_absolute_difference_as_percent_of_the_mean_size": 11.8, "mean_absolute_difference_in_changes_between_members_as_percent_of_their_mean_size": 12.0}, "B2GP-PLYP-D3(BJ) against ωB97M-V": {"on_each_member's_sign": {"agree": 3, "disagree": 0}, "on_each_pair's_order": {"agree": 3, "disagree": 0}, "mean_difference": -0.08, "mean_absolute_difference_as_percent_of_the_mean_size": 12.4, "mean_absolute_difference_in_changes_between_members_as_percent_of_their_mean_size": 11.6}}}, {"quantity": "the peak of the total cross section for ionisation by electrons, in Å²", "methods_and_checks": ["The binary-encounter-Bethe (BEB) model, on PySCF's Hartree–Fock orbitals with its threshold moved to DFT's ionisation energy, or on G₀W₀'s levels from ωB97X-D3(BJ). Both have core potentials beyond Ne. On 1 measured peak cross section of a transition metal's compound, BEB on Hartree–Fock's levels is off by 0.30 Å² (2.0%), but that is too few to judge."], "members": [{"member": "Au(PMe3)", "BEB on Hartree–Fock's levels": 18.4, "BEB on G₀W₀'s levels": 21.5}, {"member": "AuMe(PMe3)", "BEB on Hartree–Fock's levels": 21.2, "BEB on G₀W₀'s levels": 24.6}, {"member": "AuMe2(PMe3)", "BEB on Hartree–Fock's levels": 24.4, "BEB on G₀W₀'s levels": 28.4}, {"member": "AuMe3(PMe3)", "BEB on Hartree–Fock's levels": 26.9, "BEB on G₀W₀'s levels": 31.4}], "agreement": {"BEB on G₀W₀'s levels against BEB on Hartree–Fock's levels": {"on_each_member's_sign": {"agree": 4, "disagree": 0}, "on_each_pair's_order": {"agree": 6, "disagree": 0}, "mean_difference": 3.75, "mean_absolute_difference_as_percent_of_the_mean_size": 16.5, "mean_absolute_difference_in_changes_between_members_as_percent_of_their_mean_size": 16.7}}}, {"quantity": "the mean static electronic polarisability, in Å³", "methods_and_checks": ["ωB97M-V without its VV10 term, in PySCF, with all electrons in x2c-TZVPPall and diffuse functions. The polarisability is the electronic part alone, from the dipole in small static fields. The check that follows covers only the members that are marked as within it. On 16 measured polarisabilities (of hydrides, halides, three metallocenes and OsO4), ωB97M-V is off by a mean of 0.31 Å³ (3.6%), which passes the limit of 6% that was set beforehand, as do its trends."], "members": [{"member": "Au(PMe3)", "ωB97M-V": 17.3}, {"member": "AuMe(PMe3)", "ωB97M-V": 16.9}, {"member": "AuMe2(PMe3)", "ωB97M-V": 20.4}, {"member": "AuMe3(PMe3)", "ωB97M-V": 21.9}]}]}